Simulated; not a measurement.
{"formula": "MgI2", "space_group": "P-3m1", "property": "relaxed structure and ground state", "method": {"name": "vdW-DF-cx", "program": "VASP 6.6.1", "in_general": "The crystal is relaxed with density functional theory in VASP, a plane-wave PAW code, using vdW-DF-cx, a nonlocal van der Waals functional, with spin. DFT starts from a learned potential's guess (PET-MAD or PET-OMat) where that lies near the starting structure, and from the starting structure too where the guess goes far. A few collinear magnetic orders are tried wherever a moment survives, and the relaxation keeps the starting symmetry unless such an order lowers it. All this is at 0 K, for perfectly ordered crystals, without zero-point energy, spin–orbit coupling or a Hubbard U. VASP gives the energies, forces and stresses, and our own optimiser moves the atoms and the cell, with the stress corrected for the finite cutoff.", "caveats": ["Spin–orbit coupling, which is left out, may narrow this gap. In our tests on 207 iodides, pooled over methods from PBE and r²SCAN to hybrids and G₀W₀, it took 0.2 eV off the gap in the median, and up to 0.5."]}, "structure": {"cell": {"a": 4.149, "c": 6.859}, "sites": [["Mg", "1a", 0, 0, 0], ["I", "2d", "1/3", "2/3", 0.2452]], "relaxed_in": "vdW-DF-cx", "starting_structure": "a measured one from the Crystallography Open Database", "before_relaxation": {"space_group": "P-3m1", "cell": {"a": 4.154, "c": 6.862}, "sites": [["Mg", "1a", 0, 0, 0], ["I", "2d", "1/3", "2/3", 0.2424]]}}, "values": {"volume_Å3_per_atom": 34.08, "density_g_per_cm3": 4.52, "formation_energy_eV_per_atom": -1.09, "band_gap_eV": 3.53, "least_direct_gap_eV": 3.71, "magnetic_order": "none"}, "measured": ["Measured at 150 K: a = 4.154 Å and c = 6.862 Å (Brogan et al., Acta Crystallographica C, 2003; COD 2013551). The relaxed volume is 0.3% smaller. In the measured cell, the relaxed fractional coordinates put every atom within 0.02 Å of its measured place."], "notes_on_the_results": {"notes": ["Relaxed MgI₂: space group P-3m1, 3 atoms in the primitive cell, 34.08 Å³ per atom, 4.52 g/cm³", "Neighbours: Mg has 6 I at 2.93 Å [MgI₆ octahedron]. I has 3 Mg at 2.93 Å.", "The strongest bonds, judged by their lengths, form layers, and the shortest contact between those is I–I at 4.24 Å.", "Formation energy: −1.090 eV per atom, from hcp Mg (space group P6_3/mmc) and solid I₂ (space group Cmce).", "Magnetism: no moments survive from a start with parallel spins.", "Band gap (vdW-DF-cx): 3.53 eV, indirect, from Γ to a point near k = (0, 0.47, 0.33). The least direct gap is 3.71 eV, at Γ. Spin–orbit coupling, which is left out, may narrow this gap. In our tests on 207 iodides, pooled over methods from PBE and r²SCAN to hybrids and G₀W₀, it took 0.2 eV off the gap in the median, and up to 0.5. Here k is in the reciprocal axes of the conventional cell."]}, "run_times": {"this_calculation": ["VASP, vdW-DF-cx single point (3 atoms, 75 k-points, spin-polarised, light settings): 28 s on 16 vCPUs (AMD EPYC).", "The learned potential PET-OMat, finite-difference Hessian to precondition DFT's relaxation, 2 runs (3 atoms): 8 to 9 s each on 4 vCPUs (AMD EPYC).", "VASP, vdW-DF-cx relaxation, 2 runs (3 atoms): 49 s (243 k-points, 3 steps) and 57 s (75 k-points, 5 steps) on 16 vCPUs (AMD EPYC).", "VASP, vdW-DF-cx single point with band energies (3 atoms, 144 k-points, bands at 117 k-points): 34 s on 16 vCPUs (AMD EPYC).", "Together these used 46 vCPU-minutes."]}}